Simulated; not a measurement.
{"series": "Core levels of the products of the adsorption of CH2 on Si(100)", "what_changes": "how the surface is ended", "about": "These values are gathered from the members' own records, and the series may have further members that aren't given here. A pair of members is compared in the methods that have both. The methods disagree on it if two put it in opposite orders, each by more than any stated margin, and it's otherwise too close to tell if one is within that margin. Signs are counted likewise. A percentage is null where the mean size is within the margin. Agreement between methods doesn't show that they're right.", "quantities": [{"quantity": "C 1s binding energy from the clean face's vacuum level, in eV", "methods_and_checks": ["Plane-wave PAW DFT in VASP 6.6.1, as the difference of total energies with and without a core hole, corrected on a surface for the hole's periodic images. Each functional takes the same structure, which r²SCAN+rVV10 in our DFT code relaxed, mostly from a learned potential's proposal. Each element's binding energies are tied to one measured line, so the functionals' agreement on their size shows little, and it's their changes between members that test them. The runs have a frozen core, and on our test molecules r²SCAN's 2p shifts of Al, Si, P and S were on average 6 to 7% larger than all-electron PySCF's, by up to 0.6 eV, and some metals' were off by as large a share or more. A small shift whose initial- and final-state parts nearly cancel can be off by a larger one. A member with unlike atoms of an element gives the sort that its note names. Unless the quantity names an element, that atom can be of another element from one member to the next, as the one that binds comes first. Outside metals each face has its own zero, its vacuum level, so a change of binding energy between faces includes that of their potentials, and spectra wouldn't show it as it stands. Members can differ in their site and coverage, and their own records have the known errors."], "members": [{"member": "Si(100)-(2×1), with one Cl on each dimer atom", "note": "1s of C in CH2, bonded to 2 H, and to 2 Si of the surface", "r²SCAN": 289.08, "HSE06": 289.16, "PBEsol": 289.12}, {"member": "Si(100)-(2×1), with one H on each dimer atom", "note": "1s of C in CH3, bonded to 3 H, and to Si of the surface", "r²SCAN": 288.77, "HSE06": 288.77, "PBEsol": 288.78}, {"member": "Si(100)-(2×1), with one OH and one H on each dimer, and every OH on the same side of the row", "note": "1s of C in CH2, bonded to 2 H, and to 2 Si of the surface", "r²SCAN": 288.07, "HSE06": 288.13, "PBEsol": 288.15}], "agreement": {"margin": 0.1, "all methods": {"on_each_member's_sign": {"agree": 3, "disagree": 0}, "on_each_pair's_order": {"agree": 3, "disagree": 0}}, "HSE06 against r²SCAN": {"on_each_member's_sign": {"agree": 3, "disagree": 0}, "on_each_pair's_order": {"agree": 3, "disagree": 0}, "mean_difference": 0.0467, "mean_absolute_difference_as_percent_of_the_mean_size": 0.0, "mean_absolute_difference_in_changes_between_members_as_percent_of_their_mean_size": 7.9}, "PBEsol against r²SCAN": {"on_each_member's_sign": {"agree": 3, "disagree": 0}, "on_each_pair's_order": {"agree": 3, "disagree": 0}, "mean_difference": 0.0433, "mean_absolute_difference_as_percent_of_the_mean_size": 0.0, "mean_absolute_difference_in_changes_between_members_as_percent_of_their_mean_size": 6.9}}}, {"quantity": "shift from the substrate's own line, of a surface atom that the species has changed, in eV", "methods_and_checks": ["Plane-wave PAW DFT in VASP 6.6.1, as the difference of total energies with and without a core hole, corrected on a surface for the hole's periodic images. Each functional takes the same structure, which r²SCAN+rVV10 in our DFT code relaxed, mostly from a learned potential's proposal. Each element's binding energies are tied to one measured line, so the functionals' agreement on their size shows little, and it's their changes between members that test them. The runs have a frozen core, and on our test molecules r²SCAN's 2p shifts of Al, Si, P and S were on average 6 to 7% larger than all-electron PySCF's, by up to 0.6 eV, and some metals' were off by as large a share or more. A small shift whose initial- and final-state parts nearly cancel can be off by a larger one. A member with unlike atoms of an element gives the sort that its note names. Unless the quantity names an element, that atom can be of another element from one member to the next, as the one that binds comes first. Outside metals each face has its own zero, its vacuum level, so a change of binding energy between faces includes that of their potentials, and spectra wouldn't show it as it stands. Members can differ in their site and coverage, and their own records have the known errors."], "members": [{"member": "Si(100)-(2×1), with one Cl on each dimer atom", "note": "2p3/2 of surface Si bonded to Cl and 2 Si, and to C of the species", "r²SCAN": 0.98, "HSE06": 0.96, "PBEsol": 0.87}, {"member": "Si(100)-(2×1), with one H on each dimer atom", "note": "2p3/2 of surface Si bonded to 3 Si, and to C of the species", "r²SCAN": 0.29, "HSE06": 0.29, "PBEsol": 0.26}, {"member": "Si(100)-(2×1), with one OH and one H on each dimer, and every OH on the same side of the row", "note": "2p3/2 of surface Si bonded to O and 2 Si, and to C of the species", "r²SCAN": 1.15, "HSE06": 1.12, "PBEsol": 1.02}], "agreement": {"margin": 0.1, "all methods": {"on_each_member's_sign": {"agree": 3, "disagree": 0}, "on_each_pair's_order": {"agree": 3, "disagree": 0}}, "HSE06 against r²SCAN": {"on_each_member's_sign": {"agree": 3, "disagree": 0}, "on_each_pair's_order": {"agree": 3, "disagree": 0}, "mean_difference": -0.0167, "mean_absolute_difference_as_percent_of_the_mean_size": 2.1, "mean_absolute_difference_in_changes_between_members_as_percent_of_their_mean_size": 3.5}, "PBEsol against r²SCAN": {"on_each_member's_sign": {"agree": 3, "disagree": 0}, "on_each_pair's_order": {"agree": 3, "disagree": 0}, "mean_difference": -0.09, "mean_absolute_difference_as_percent_of_the_mean_size": 11.2, "mean_absolute_difference_in_changes_between_members_as_percent_of_their_mean_size": 11.6}}}]}